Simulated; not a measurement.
{"formula": "V2O5", "space_group": "Pnma", "property": "Bader charges", "method": {"name": "r²SCAN+rVV10, with Bader's analysis of the density", "program": "our DFT code", "known_error": "In our tests on over 100 crystals, our DFT code's and VASP's mean charges of an element differed by 0.01 e in the median, and by about 0.3 e at most, in perchlorates, where our DFT code's match a calculation with all the electrons."}, "notes": ["Sites are numbered by element in the order of the structure's list, and are given only where an element's atoms differ by 0.05 e or more.", "A Bader charge is not an oxidation state: in a salt it's usually smaller, and in an alloy it also counts how the atoms share the space.", "Our own script averages the atoms' charges, and gives any maximum of the density on a bond between two like atoms of a non-metal or metalloid to those atoms.", "The remaining notes are on the crystal's structure and ground state.", "In our tests on thirteen oxides of pentavalent V, the gap in r²SCAN was from 13% narrower than the measured one to 30% wider, and more often wider."], "caution": "The crystal's structure or ground state is in some doubt; see the notes after the results.", "structure": {"cell": {"a": 9.897, "b": 3.555, "c": 9.849}, "sites": [["V", "4c", 0.0703, 0.25, 0.1064], ["V", "4c", 0.374, 0.25, 0.0168], ["O", "4c", 0.0711, 0.25, 0.5372], ["O", "4c", 0.2441, 0.25, 0.1437], ["O", "4c", 0.2882, 0.25, 0.8826], ["O", "4c", 0.4359, 0.25, 0.544], ["O", "4c", 0.4955, 0.25, 0.2523]], "relaxed_in": "r²SCAN+rVV10", "starting_structure": "a calculated one from the Materials Project"}, "values": {"mean_charges_e": {"V": 2.3, "O": -0.92}, "charges_of_unlike_sites_e": {"O1": -1.1, "O2": -0.94, "O3": -0.7, "O4": -1.12, "O5": -0.75}, "mean_basin_volumes_Å3": {"V": 6.9, "O": 14.6}}, "ground_state": {"method": "r²SCAN+rVV10", "program": "our DFT code", "energy_above_hull_meV_per_atom": 26, "magnetic_order": "none"}, "notes_on_the_results": {"notes": ["The remaining notes are on the crystal's structure and ground state.", "The crystal lies 26 meV per atom above another structure of this formula, one from our own calculations in space group P4/n."]}, "run_times": {"this_property": ["Our DFT code, r²SCAN+rVV10 single point with Bader charges (28 atoms, 108 k-points): 15 s on 16 vCPUs (AMD EPYC)."]}}